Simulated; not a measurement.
{"material": "amorphous SiO₂/largely crystalline HfO₂ with an oxide layer of 50% Ce and 50% Sn", "family": "dipole layers between amorphous silica and largely crystalline hafnia", "design": {"dopant": "Sn", "codopant": "Ce", "share": 50}, "added_cations_1e14_per_cm2": {"Ce": 3.63, "Sn": 3.63}, "method": "Learned potentials made this structure. NEP89 quenched the two films, and PET-MAD relaxed them, and then, with every mass set to 25 u, melted the middle of the stack at 5000 K, held it at 3200 K for 4.5 ps, cooled it to 1400 K in 9 ps and then to 100 K, and relaxed it. r²SCAN at 500 eV (PAW, Γ point, dipole correction) then relaxed it for up to 12 steps, towards 0.12 eV/Å. Atoms tagged 0 stayed where the potentials put them, and those tagged 2 moved as one body. The undoped stacks' and crystalline oxides' values were calculated beforehand in the DFT code, with the same PAW files. A threshold shift is the vacuum step of a blank, which is the same stack with a layer of HfO₂, less this stack's.", "check_against_measurements": "This method missed its check: for six elements, differences between mean shifts were 0.32 V off, where 0.25 was allowed and predicting no change gives 0.44. That supports a large change's direction, and not its size. The other quantities are unchecked. No measured shift was compared for Ce. No measured shift was compared for Sn.", "limits": "There is no silicon channel, gate metal or fixed charge, and the layer was put at the interface by hand. The potentials have no explicit long-range electrostatics. PET-MAD's energies favour large dipoles more than r²SCAN's do, so it probably exaggerates differences between layers. The slab's free faces can set its gap. The melt's height is fixed by an assumed volume for each oxide, which the added thickness mostly repeats.", "note": "This is one small glass. Its step scatters from glass to glass by 0.6 to 1.2 V, depending on the layer, so only the mean of many is a prediction. A state's shares are as the DFT code divides it among the atoms, and another division would give other shares.", "zero_of_the_shifts": "The blank only adds HfO₂ to HfO₂, which should shift nothing, yet its vacuum step lies 0.26 ± 0.05 V from that of the stack with no layer, for an unknown cause. So the zero of these shifts is unsure by about that much, and those from the blank were mostly more negative than the measured ones.", "threshold_shift_of_all_cells_V": {"mean": -0.331, "standard_error": 0.055, "cells": 119, "mean_from_the_stack_with_no_layer": -0.073}, "r2SCAN": {"vacuum_step_hafnia_less_silica_eV": -0.523, "slab_gap_eV": 1.499, "highest_filled_state_shares": {"O": 0.93, "Si": 0.0, "Hf": 0.05, "Sn": 0.0, "Ce": 0.02}, "lowest_empty_state_shares": {"O": 0.05, "Si": 0.0, "Hf": 0.0, "Sn": 0.0, "Ce": 0.95}, "threshold_shift_V": -1.103, "largest_force_left_eV_per_angstrom": 0.23, "dopants": {"Ce": {"effective_coordination_number": 5.08, "oxygen_bond_angstrom": 2.235, "share_of_its_oxygens_on_Si": 0.22, "share_of_its_oxygens_on_Hf": 0.61}, "Sn": {"effective_coordination_number": 4.78, "oxygen_bond_angstrom": 2.02, "share_of_its_oxygens_on_Si": 0.18, "share_of_its_oxygens_on_Hf": 0.65}}, "Si_O_Si_bridges": 42, "oxygens_on_one_Si": 11, "O_O_bonds": 0}, "structure_from_the_learned_potentials": {"cell_angstrom": [10.5, 10.5, 30.0], "elements": "O O O Si O Si Si Si O O O O O O Si O Si Si O O O O O O Si O Si O O Si Si Si O Si O O O Si Si O O O O O O O O Si O O O Si O Si O O O O O O Si O Si O Si O Si O Si O Si O O O O O O O Hf O O O O O O Hf Hf Hf O Hf O Hf O O Hf O O O O O O O O O O Hf O O Hf O O O O Hf O Hf Hf O O O O Hf O Hf O O Hf O O O Hf Hf O O Hf Hf Hf Hf O Hf Hf O O Hf O O O Sn Ce O Ce Sn O O O Sn O O O Sn Ce O O Ce O O O O", "tags": "101000111111111001111000110001010101111100111011101011100000001001110000112112112122122211111222121211211222112211112222212112211111212222212221111111111111111111111111", "positions_angstrom": [[7.23, 8.247, 13.77], [4.009, 0.845, 6.09], [0.043, 4.497, 12.629], [4.506, 9.771, 6.205], [3.148, 3.468, 6.557], [2.521, 4.906, 7.153], [3.168, 4.942, 10.105], [9.193, 2.958, 9.564], [5.669, 7.664, 11.83], [8.198, 6.041, 12.714], [8.141, 2.999, 10.769], [1.561, 2.53, 12.339], [1.678, 4.809, 10.658], [1.021, 10.271, 12.099], [6.079, 0.253, 11.478], [4.399, 2.02, 8.45], [7.486, 9.611, 6.396], [4.105, 2.033, 10.086], [2.088, 2.571, 15.33], [5.442, 9.968, 12.73], [9.688, 8.294, 12.69], [7.993, 0.663, 6.255], [10.472, 0.589, 6.639], [8.596, 8.468, 5.982], [8.621, 7.395, 13.539], [6.379, 5.396, 10.935], [9.773, 7.464, 6.538], [3.448, 8.718, 5.493], [9.188, 4.302, 8.667], [5.684, 8.433, 13.25], [3.411, 1.947, 7.152], [6.855, 5.175, 12.484], [0.634, 7.739, 5.648], [0.824, 3.708, 11.47], [2.069, 1.305, 7.81], [2.885, 1.074, 10.638], [5.796, 5.445, 13.667], [0.56, 9.086, 13.19], [3.31, 1.616, 14.774], [7.025, 3.551, 12.927], [2.666, 6.396, 6.445], [0.243, 10.16, 9.035], [1.133, 7.862, 10.416], [3.889, 3.563, 10.511], [4.525, 2.646, 14.499], [9.349, 5.873, 6.465], [6.059, 9.824, 10.138], [2.095, 0.985, 12.085], [1.748, 8.045, 13.49], [8.902, 1.745, 8.533], [5.38, 1.606, 10.962], [9.834, 4.478, 7.178], [3.896, 6.206, 10.748], [8.021, 2.397, 12.267], [0.111, 2.822, 10.302], [1.863, 9.152, 7.334], [10.144, 7.732, 8.114], [6.03, 9.548, 5.623], [9.42, 3.087, 6.373], [0.948, 4.583, 7.327], [9.185, 1.55, 6.933], [3.348, 5.159, 8.511], [5.421, 6.688, 10.605], [7.209, 9.273, 7.959], [2.166, 7.961, 6.219], [7.479, 0.857, 12.118], [0.396, 8.542, 9.29], [9.226, 2.263, 13.333], [1.078, 0.036, 7.695], [4.611, 9.432, 7.802], [5.838, 8.989, 8.757], [5.655, 7.423, 9.145], [6.839, 10.42, 15.302], [0.016, 9.951, 14.476], [1.68, 4.448, 24.454], [0.643, 1.03, 20.854], [6.798, 9.606, 19.453], [4.118, 0.939, 24.504], [8.414, 9.552, 20.592], [10.422, 6.819, 18.256], [1.715, 2.702, 22.498], [5.524, 1.014, 20.875], [1.678, 0.948, 24.451], [6.931, 7.943, 24.455], [9.928, 9.912, 19.39], [5.556, 4.442, 22.981], [0.308, 4.445, 22.979], [8.224, 6.191, 24.079], [0.509, 4.466, 20.758], [4.784, 2.133, 19.261], [3.013, 0.811, 13.393], [10.023, 6.22, 20.069], [1.716, 5.353, 15.161], [4.121, 4.441, 24.505], [5.556, 0.94, 22.982], [9.369, 0.944, 24.507], [6.801, 5.086, 16.484], [1.717, 9.693, 22.497], [4.826, 8.503, 17.245], [9.372, 4.443, 24.504], [8.77, 0.005, 17.101], [0.453, 7.888, 20.871], [9.688, 2.696, 22.689], [6.668, 2.889, 19.048], [5.383, 4.835, 20.913], [8.222, 9.691, 24.08], [9.692, 9.696, 22.691], [4.439, 2.691, 22.691], [9.028, 6.519, 16.902], [1.571, 10.25, 18.164], [6.966, 6.194, 22.496], [9.69, 6.194, 22.685], [3.146, 8.297, 19.988], [8.093, 3.577, 17.398], [5.482, 7.753, 20.904], [10.354, 1.029, 17.992], [8.221, 2.693, 24.082], [4.441, 9.69, 22.689], [6.967, 9.688, 22.498], [6.931, 4.445, 24.451], [1.68, 7.942, 24.448], [6.947, 5.988, 20.284], [1.717, 6.19, 22.492], [4.744, 9.695, 20.254], [1.313, 2.571, 18.36], [4.441, 6.191, 22.688], [0.305, 0.947, 22.981], [9.169, 2.476, 18.842], [8.39, 7.428, 20.492], [8.224, 5.444, 18.61], [1.46, 9.671, 20.211], [1.556, 2.766, 20.358], [9.372, 7.941, 24.501], [4.424, 3.108, 17.439], [0.308, 7.942, 22.976], [5.559, 7.94, 22.982], [2.972, 6.19, 24.077], [2.971, 2.693, 24.08], [4.121, 7.94, 24.505], [5.854, 3.937, 15.011], [2.972, 9.69, 24.079], [6.964, 2.692, 22.499], [6.928, 0.942, 24.451], [3.895, 6.319, 20.245], [7.259, 2.675, 15.816], [3.396, 3.293, 20.002], [2.225, 8.066, 16.396], [5.607, 6.68, 16.928], [2.693, 4.172, 17.303], [3.09, 0.393, 20.371], [8.81, 0.638, 14.926], [8.01, 2.7, 20.595], [10.014, 1.994, 16.19], [3.727, 0.495, 15.847], [8.409, 0.921, 21.138], [2.816, 7.053, 14.84], [5.395, 6.234, 18.856], [4.212, 5.64, 15.922], [9.533, 4.599, 16.405], [3.14, 9.635, 17.098], [6.654, 9.924, 17.238], [9.253, 7.003, 14.971], [7.348, 7.713, 17.034], [0.332, 3.766, 14.618], [4.592, 7.949, 14.333], [4.634, 0.235, 18.389], [8.342, 4.609, 20.937], [2.699, 5.632, 18.844]]}, "structure_after_r2SCAN": {"cell_angstrom": [10.5, 10.5, 30.0], "elements": "O O O Si O Si Si Si O O O O O O Si O Si Si O O O O O O Si O Si O O Si Si Si O Si O O O Si Si O O O O O O O O Si O O O Si O Si O O O O O O Si O Si O Si O Si O Si O Si O O O O O O O Hf O O O O O O Hf Hf Hf O Hf O Hf O O Hf O O O O O O O O O O Hf O O Hf O O O O Hf O Hf Hf O O O O Hf O Hf O O Hf O O O Hf Hf O O Hf Hf Hf Hf O Hf Hf O O Hf O O O Sn Ce O Ce Sn O O O Sn O O O Sn Ce O O Ce O O O O", "tags": "101000111111111001111000110001010101111100111011101011100000001001110000112112112122122211111222121211211222112211112222212112211111212222212221111111111111111111111111", "positions_angstrom": [[7.414, 8.525, 13.5], [4.009, 0.845, 6.09], [-0.005, 4.566, 12.511], [4.506, 9.771, 6.205], [3.148, 3.468, 6.557], [2.521, 4.906, 7.153], [3.165, 4.989, 10.101], [9.184, 2.96, 9.54], [5.587, 7.732, 11.86], [8.14, 6.129, 12.679], [8.1, 3.028, 10.689], [1.544, 2.587, 12.251], [1.647, 4.834, 10.561], [1.097, 10.303, 11.893], [6.097, 0.327, 11.416], [4.399, 2.02, 8.45], [7.486, 9.611, 6.396], [4.142, 2.111, 10.066], [2.115, 2.847, 15.118], [5.409, 10.08, 12.665], [9.819, 8.31, 12.402], [7.993, 0.663, 6.255], [10.472, 0.589, 6.639], [8.596, 8.468, 5.982], [8.704, 7.511, 13.302], [6.33, 5.453, 10.97], [9.773, 7.464, 6.538], [3.448, 8.718, 5.493], [9.188, 4.302, 8.667], [5.795, 8.596, 13.202], [3.411, 1.947, 7.152], [6.801, 5.198, 12.526], [0.634, 7.739, 5.648], [0.798, 3.748, 11.388], [2.069, 1.305, 7.81], [2.933, 1.14, 10.572], [5.718, 5.5, 13.668], [0.731, 9.04, 12.902], [3.339, 1.906, 14.56], [7.097, 3.616, 12.867], [2.666, 6.396, 6.445], [0.243, 10.16, 9.035], [1.249, 7.861, 10.335], [3.905, 3.627, 10.518], [4.513, 2.928, 14.175], [9.349, 5.873, 6.465], [6.054, 9.855, 10.114], [2.113, 1.064, 11.982], [1.971, 8.022, 13.148], [8.902, 1.745, 8.533], [5.433, 1.691, 10.91], [9.834, 4.478, 7.178], [3.851, 6.272, 10.748], [8.004, 2.461, 12.196], [0.106, 2.812, 10.253], [1.863, 9.152, 7.334], [10.144, 7.732, 8.114], [6.03, 9.548, 5.623], [9.42, 3.087, 6.373], [0.948, 4.583, 7.327], [9.185, 1.55, 6.933], [3.348, 5.159, 8.511], [5.387, 6.734, 10.632], [7.209, 9.273, 7.959], [2.166, 7.961, 6.219], [7.518, 0.891, 12.03], [0.44, 8.543, 9.258], [9.273, 2.276, 13.179], [1.078, 0.036, 7.695], [4.611, 9.432, 7.802], [5.838, 8.989, 8.757], [5.655, 7.423, 9.145], [6.949, 10.821, 14.904], [0.276, 9.824, 14.27], [1.613, 5.046, 24.155], [0.543, 1.593, 20.57], [6.77, 10.27, 19.123], [4.052, 1.536, 24.205], [8.333, 10.13, 20.296], [10.378, 7.262, 17.955], [1.648, 3.299, 22.199], [5.462, 1.629, 20.586], [1.612, 1.546, 24.152], [6.864, 8.54, 24.156], [9.876, 10.452, 19.113], [5.489, 5.04, 22.682], [0.241, 5.042, 22.68], [8.158, 6.789, 23.78], [0.457, 4.998, 20.442], [4.735, 2.761, 18.994], [2.981, 0.908, 13.32], [9.98, 6.784, 19.803], [1.67, 5.623, 15.205], [4.054, 5.038, 24.206], [5.489, 1.538, 22.683], [9.302, 1.541, 24.208], [6.806, 5.66, 16.25], [1.65, 10.29, 22.198], [4.834, 9.086, 17.174], [9.305, 5.04, 24.206], [8.772, 0.342, 16.768], [0.415, 8.464, 20.57], [9.621, 3.293, 22.39], [6.582, 3.579, 18.937], [5.282, 5.456, 20.612], [8.156, 10.288, 23.781], [9.626, 10.294, 22.392], [4.372, 3.288, 22.392], [8.948, 6.936, 16.644], [1.534, 10.781, 17.861], [6.899, 6.791, 22.197], [9.624, 6.791, 22.386], [3.108, 8.965, 19.637], [7.905, 4.141, 17.301], [5.439, 8.379, 20.588], [10.27, 1.48, 17.682], [8.155, 3.29, 23.783], [4.374, 10.287, 22.39], [6.9, 10.285, 22.199], [6.864, 5.042, 24.153], [1.614, 8.539, 24.149], [6.903, 6.57, 20.002], [1.65, 6.787, 22.194], [4.716, 10.328, 19.925], [1.136, 3.13, 18.081], [4.374, 6.788, 22.39], [0.238, 1.544, 22.682], [9.021, 2.882, 18.525], [8.336, 8.02, 20.207], [8.173, 6.004, 18.408], [1.409, 10.254, 19.939], [1.499, 3.275, 20.084], [9.306, 8.539, 24.202], [4.404, 3.692, 17.077], [0.241, 8.54, 22.678], [5.492, 8.538, 22.683], [2.905, 6.788, 23.778], [2.904, 3.29, 23.781], [4.054, 8.538, 24.206], [5.481, 4.226, 15.26], [2.906, 10.287, 23.78], [6.898, 3.289, 22.2], [6.861, 1.539, 24.153], [3.905, 6.965, 19.895], [6.912, 3.02, 16.033], [3.266, 3.929, 19.526], [2.254, 8.51, 16.128], [5.617, 7.32, 16.541], [2.497, 4.758, 17.174], [3.006, 1.071, 20.072], [9.029, 0.463, 14.547], [8.011, 3.271, 20.382], [10.131, 2.137, 15.75], [3.889, 0.861, 15.665], [8.368, 1.492, 20.929], [2.818, 7.266, 14.754], [5.387, 6.823, 18.519], [4.138, 6.052, 15.862], [9.45, 4.908, 16.245], [3.111, 10.073, 16.894], [6.58, 10.632, 16.882], [9.373, 7.266, 14.737], [7.376, 8.294, 16.666], [0.228, 3.873, 14.532], [4.883, 8.122, 14.481], [4.618, 0.905, 18.137], [8.302, 5.185, 20.711], [2.613, 6.311, 18.575]]}, "run_times": ["melt and quench of 2 cells with the learned potential PET-MAD, 64 runs (168 atoms): 2,200 to 5,643 s each on 4 vCPUs (AMD EPYC, Intel Xeon).", "r²SCAN relaxation, 127 runs (168 atoms): 482 to 7,716 s each on 16 vCPUs (AMD EPYC, Intel Xeon).", "HSE06 single point, 4 runs (168 atoms): 494 to 1,278 s each on 16 vCPUs (AMD EPYC, Intel Xeon)."]}